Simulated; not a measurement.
{"formula": "SrCd2Cl6", "space_group": "P-31m", "property": "spin–orbit splittings at the band edges", "method": {"name": "r²SCAN with spin–orbit coupling", "program": "dft", "known_error": "In our tests on 11 semiconductors with no atom heavier than tellurium, r²SCAN's split-off energies were typically 5% under the measured ones (in Carrier and Wei, arXiv:cond-mat/0403409), while its gaps are usually too narrow, and its spin splittings have had only one test against measurement (Sakano et al., arXiv:1205.3005)."}, "notes": ["The bands, and so the gap, were made self-consistent with spin–orbit coupling, with no atom moved.", "The crystal has an inversion, which with time reversal keeps every level twofold, so no band's spins are split.", "Coordinates of k are in the reciprocal axes of the conventional cell.", "The remaining notes are on the crystal's structure and ground state.", "The gap of a halide in r²SCAN+rVV10 is typically 25 to 35% too narrow, by our tests."], "values": {"r²SCAN_gap_without_the_coupling_eV": 4.59, "r²SCAN_gap_with_the_coupling_eV": 4.59, "valence_top_at": "near k = (0.67, −0.33, 0.08)", "conduction_bottom_at": "Γ", "valence_spin_splitting_meV": 0, "valence_spin_splitting_coefficient_α_eV_Å": 0, "conduction_spin_splitting_meV": 0, "conduction_spin_splitting_coefficient_α_eV_Å": 0}, "structure": {"cell": {"a": 6.706, "c": 6.243}, "sites": [["Sr", "1a", 0, 0, 0], ["Cd", "2d", "1/3", "2/3", 0.5], ["Cl", "6k", 0.3565, 0, 0.2619]], "relaxed_in": "r²SCAN+rVV10", "starting_structure": "a calculated one from the Alexandria database"}, "ground_state": {"method": "r²SCAN+rVV10", "program": "dft", "energy_above_hull_meV_per_atom": 26, "magnetic_order": "none"}, "notes_on_the_results": {"notes": ["Without the coupling, neither edge is a threefold level that lies clear of the other bands, so no split-off energy is given."]}, "run_times": {"this_property": ["r²SCAN single point, 2 runs (9 atoms): 7 s (4×4×4 k-mesh) and 12 s (192 k-points) on 4 vCPUs (Intel Xeon 6975P-C).", "r²SCAN single point with band energies, 2 runs (9 atoms, 4×4×4 k-mesh): 7 s (bands at 9 k-points) and 14 s (bands at 49 k-points) on 4 vCPUs (Intel Xeon 6975P-C).", "r²SCAN+SOC single point with band energies (9 atoms, 4×4×4 k-mesh, with a search for the band edges over many further k-points): 16 s on 16 vCPUs (Intel Xeon).", "Together these used 6.9 vCPU-minutes."]}}